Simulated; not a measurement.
{"material": "Pm-3m NiAl(110) on Fm-3m ZrC(100)", "family": "joints between two conductors", "design": {"substrate": "ZrC", "film": "NiAl", "fit": 1}, "method": "One abrupt interface between two stoichiometric slabs in vacuum, at 0 K, with the film strained to the substrate. Indices are on the axes of each space group's standard setting. Each crystal was relaxed beforehand in r²SCAN+rVV10 in VASP. The learned potential PET-MAD ranked its faces and endings, and with D3 chose the arrangement, and but for magnetic metals and some other magnets set the film's thinning and inner displacements and each slab's far face, which DFT holds as they are. r²SCAN+rVV10 in our DFT code (PAW, 480 eV, dipole correction) relaxed up to 6 Å on each side of the interface, and the same atoms of each slab alone, for up to three pairs of endings. The values are those of the pair with the highest work of separation less the cost of its two cuts, which is the potential's less what the bare slabs gain in DFT.", "check_against_measurements": {"summary": "The works were compared with published values for 30 pairs. The 6 pairs of solid elements, whose values rest on estimated surface energies, were 0.27 J/m² off (root mean square), but the 24 of a metal on a carbide, nitride or boride, mostly measured as liquid drops and then raised by 28% (the median by which the solid metals' calculated surface energies exceed their liquids' measured surface tensions), were 1.3 J/m² too high on average, and their differences hardly beat predicting none (1.15 against 1.26 J/m²). The work functions of 41 faces, nearly all of elements, were 0.31 eV off, and 0.11 eV too low on average. Works between other compounds, and the distance, are unchecked. About a fifth of the library was added after this comparison: most of its magnets, ordered alloys and semimetals, every crystal of over 24 atoms, and those with Pr, Nd or a noble gas.", "properties": {"work of separation": {"bar": "missed, with an error in a change of 1.18 J/m², against a bar of 0.45 and 1.44 for predicting no change", "least_change_taken_as_resolved": "1.45 J/m²"}, "contact potential": {"bar": "missed, with an error in a change of 0.41 eV, against a bar of 0.30 and 0.82 for predicting no change", "least_change_taken_as_resolved": "0.45 eV"}}}, "warnings": ["Nothing tests how far the two crystals would react in time, or whether this interface could be grown. Other faces, endings or oxygen contents can give very different values."], "substrate": {"formula": "ZrC", "space_group": "Fm-3m", "lattice_lengths_A": [4.705, 4.705, 4.705], "face": "(100)", "cells_in_the_ending": 1, "outer_planes_before_relaxing": "ZrC, ZrC at 2.4 Å", "on_the_relaxed_bare_face": "each element's outermost atom lies at a depth of 0.0 Å for C and 0.1 Å for Zr", "bare_work_function_eV": 4.11}, "film": {"formula": "NiAl", "space_group": "Pm-3m", "lattice_lengths_A": [2.857, 2.857, 2.857], "face": "(110)", "cells_in_the_ending": 1, "outer_planes_before_relaxing": "NiAl, NiAl at 2.0 Å", "on_the_relaxed_bare_face": "each element's outermost atom lies at a depth of 0.0 Å for Al and 0.2 Å for Ni", "note": "The lattice lengths are the unstrained crystal's, and the bare levels the strained film's.", "bare_work_function_eV": 4.85}, "fit": "6 cells of NiAl(110) on 6 of ZrC(100), with [1-12] along [011], in 66.4 Å² and 132 atoms; the film is strained by +0.9% and −4.9% in the plane and +1.6% along its normal", "values": {"work_of_separation_J_per_m2": 2.16, "shortest_distance_across_A": 1.96, "contact_potential_eV": 0.74}, "standard_errors": {}, "definitions": {"work_of_separation_J_per_m2": "The energy to part the interface into two relaxed slabs, with the film still strained.", "shortest_distance_across_A": "The shortest distance between an atom of the substrate and one of the film.", "contact_potential_eV": "The film's work function less the substrate's, on the bare faces that join."}, "search": ["the learned potential PET-MAD, with D3's dispersion, relaxed 32 placings, and has a work of separation of 2.42 J/m² for this one", "ZrC ends, before relaxing and in one cell of its face, in ZrC, ZrC at 2.4 Å", "NiAl ends, before relaxing and in one cell of its face, in NiAl, NiAl at 2.0 Å"], "other_endings": [], "bonding": "shortest distance across 1.96 Å (Ni–C, the film's atom first); contacts within 1.17 times their covalent radii and 0.7 Å of both atoms' shortest: Ni–C 6.0 per nm² at 1.96–2.23 Å, Al–C 3.0 per nm² at 2.11–2.13 Å, Ni–Zr 6.0 per nm² at 2.76–2.79 Å, Al–Zr 10.5 per nm² at 2.77–3.24 Å", "structure": {"cell_A": [[6.654, 0.0, 0.0], [0.0, 9.982, 0.0], [0.0, 0.0, 35.84]], "symbols": "Zr C Zr C Zr C Zr C Zr C Zr C Zr C Zr C Zr C Zr C Zr C Zr C Zr C Zr C Zr C Zr C Zr C Zr C Zr C Zr C Zr C Zr C Zr C Zr C Zr C Zr C Zr C Zr C Zr C Zr C Ni Al Ni Al Ni Al Ni Al Ni Al Ni Al Ni Al Ni Al Ni Al Ni Al Ni Al Ni Al Ni Al Ni Al Ni Al Ni Al Ni Al Ni Al Ni Al Ni Al Ni Al Ni Al Ni Al Ni Al Ni Al Ni Al Ni Al Ni Al Ni Al Ni Al Ni Al Ni Al Ni Al Ni Al Ni Al Ni Al", "substrate_atoms": 60, "positions_from_the_learned_potential_A": [[6.65, 9.98, 7.0], [1.66, 1.66, 6.92], [1.66, 1.66, 9.29], [6.65, 9.98, 9.25], [0.0, 0.0, 11.61], [1.66, 1.66, 11.61], [1.66, 1.66, 13.95], [6.65, 9.96, 14.02], [6.64, 0.05, 16.29], [1.69, 1.68, 16.31], [6.65, 3.33, 7.0], [1.66, 4.99, 6.92], [1.66, 4.99, 9.29], [6.65, 3.33, 9.25], [0.0, 3.33, 11.61], [1.66, 4.99, 11.61], [1.66, 4.99, 13.92], [0.01, 3.32, 13.97], [6.65, 3.33, 16.22], [1.71, 5.0, 16.22], [6.65, 6.65, 7.0], [1.66, 8.31, 6.92], [1.66, 8.32, 9.29], [6.65, 6.65, 9.25], [0.0, 6.65, 11.61], [1.66, 8.32, 11.61], [1.65, 8.32, 13.97], [6.65, 6.68, 14.02], [0.04, 6.61, 16.31], [1.67, 8.31, 16.46], [3.32, 9.98, 7.0], [4.99, 1.66, 6.92], [4.99, 1.66, 9.29], [3.32, 9.98, 9.25], [3.33, 0.0, 11.61], [4.99, 1.66, 11.61], [5.0, 1.66, 13.93], [3.33, 9.95, 13.98], [3.33, 0.01, 16.2], [4.96, 1.68, 16.26], [3.32, 3.33, 7.0], [4.99, 4.99, 6.92], [4.99, 4.99, 9.29], [3.32, 3.33, 9.25], [3.33, 3.33, 11.61], [4.99, 4.99, 11.61], [5.01, 5.0, 13.95], [3.33, 3.32, 13.91], [3.33, 3.34, 16.11], [4.97, 4.96, 16.27], [3.32, 6.65, 7.0], [4.99, 8.31, 6.92], [4.99, 8.32, 9.29], [3.32, 6.65, 9.25], [3.33, 6.65, 11.61], [4.99, 8.32, 11.61], [5.0, 8.32, 13.91], [3.34, 6.68, 13.95], [3.32, 6.62, 16.14], [5.04, 8.29, 16.81], [1.08, 9.25, 28.75], [1.08, 1.77, 28.92], [6.63, 0.94, 26.75], [2.19, 0.1, 26.8], [1.08, 9.25, 24.75], [1.08, 1.77, 24.74], [6.64, 0.93, 22.73], [2.21, 0.14, 22.7], [1.08, 9.25, 20.76], [1.11, 1.79, 20.71], [6.55, 0.92, 18.9], [2.09, 9.98, 18.73], [1.08, 4.26, 28.75], [1.08, 6.76, 28.92], [6.63, 5.93, 26.75], [2.19, 5.09, 26.8], [1.08, 4.26, 24.75], [1.08, 6.76, 24.74], [6.62, 5.93, 22.72], [2.22, 5.13, 22.71], [1.16, 4.36, 20.74], [1.13, 6.82, 20.74], [0.07, 5.93, 18.93], [2.14, 4.96, 18.26], [3.3, 0.94, 28.75], [3.3, 3.43, 28.92], [2.19, 2.6, 26.75], [4.41, 1.77, 26.8], [3.3, 0.94, 24.75], [3.3, 3.43, 24.74], [2.22, 2.66, 22.64], [4.39, 1.74, 22.72], [3.33, 0.97, 20.54], [3.3, 3.43, 20.31], [1.95, 2.24, 18.22], [4.47, 1.86, 18.3], [3.3, 5.93, 28.75], [3.3, 8.42, 28.92], [2.19, 7.59, 26.75], [4.41, 6.76, 26.8], [3.3, 5.93, 24.75], [3.3, 8.42, 24.74], [2.2, 7.64, 22.73], [4.38, 6.72, 22.68], [3.28, 5.89, 20.44], [3.3, 8.41, 20.63], [2.15, 7.6, 18.46], [4.52, 6.91, 18.61], [5.52, 2.6, 28.75], [5.52, 5.1, 28.92], [4.41, 4.26, 26.75], [6.63, 3.43, 26.8], [5.52, 2.6, 24.75], [5.52, 5.09, 24.74], [4.4, 4.21, 22.66], [6.63, 3.43, 22.7], [5.45, 2.51, 20.74], [5.48, 5.07, 20.7], [4.67, 4.61, 18.2], [6.63, 3.43, 18.97], [5.52, 7.59, 28.75], [5.52, 0.11, 28.92], [4.41, 9.25, 26.75], [6.63, 8.42, 26.8], [5.52, 7.59, 24.75], [5.52, 0.1, 24.74], [4.39, 9.2, 22.73], [6.62, 8.41, 22.75], [5.51, 7.58, 20.71], [5.48, 0.05, 20.75], [4.43, 9.32, 18.62], [6.61, 8.4, 18.67]], "relaxed_positions_A": [[6.65, 9.98, 7.0], [1.66, 1.66, 6.92], [1.66, 1.66, 9.29], [6.65, 9.98, 9.25], [0.0, 0.0, 11.61], [1.66, 1.66, 11.61], [1.65, 1.66, 13.95], [6.65, 9.97, 14.03], [6.63, 0.03, 16.33], [1.69, 1.7, 16.3], [6.65, 3.33, 7.0], [1.66, 4.99, 6.92], [1.66, 4.99, 9.29], [6.65, 3.33, 9.25], [0.0, 3.33, 11.61], [1.66, 4.99, 11.61], [1.66, 4.99, 13.94], [0.0, 3.33, 13.98], [6.65, 3.33, 16.24], [1.7, 5.0, 16.26], [6.65, 6.65, 7.0], [1.66, 8.31, 6.92], [1.66, 8.32, 9.29], [6.65, 6.65, 9.25], [0.0, 6.65, 11.61], [1.66, 8.32, 11.61], [1.65, 8.32, 13.95], [6.65, 6.67, 14.02], [0.03, 6.63, 16.35], [1.67, 8.31, 16.51], [3.32, 9.98, 7.0], [4.99, 1.66, 6.92], [4.99, 1.66, 9.29], [3.32, 9.98, 9.25], [3.33, 0.0, 11.61], [4.99, 1.66, 11.61], [4.99, 1.66, 13.94], [3.32, 9.96, 13.99], [3.32, 0.03, 16.22], [4.96, 1.68, 16.27], [3.32, 3.33, 7.0], [4.99, 4.99, 6.92], [4.99, 4.99, 9.29], [3.32, 3.33, 9.25], [3.33, 3.33, 11.61], [4.99, 4.99, 11.61], [5.01, 5.0, 13.95], [3.32, 3.33, 13.92], [3.33, 3.34, 16.12], [4.97, 4.96, 16.29], [3.32, 6.65, 7.0], [4.99, 8.31, 6.92], [4.99, 8.32, 9.29], [3.32, 6.65, 9.25], [3.33, 6.65, 11.61], [4.99, 8.32, 11.61], [5.0, 8.32, 13.92], [3.34, 6.68, 13.97], [3.33, 6.63, 16.19], [5.01, 8.32, 16.68], [1.09, 9.23, 28.86], [1.09, 1.75, 29.02], [6.63, 0.91, 26.86], [2.19, 0.08, 26.91], [1.09, 9.23, 24.86], [1.09, 1.74, 24.85], [6.64, 0.91, 22.81], [2.22, 0.12, 22.78], [1.09, 9.23, 20.83], [1.13, 1.77, 20.78], [6.55, 0.88, 18.99], [2.1, 9.93, 18.78], [1.09, 4.24, 28.86], [1.09, 6.74, 29.02], [6.63, 5.9, 26.86], [2.19, 5.07, 26.91], [1.09, 4.24, 24.86], [1.09, 6.74, 24.85], [6.62, 5.9, 22.8], [2.22, 5.1, 22.8], [1.13, 4.33, 20.83], [1.15, 6.8, 20.84], [0.09, 5.91, 19.01], [2.15, 4.92, 18.32], [3.3, 0.91, 28.86], [3.3, 3.41, 29.02], [2.19, 2.58, 26.86], [4.41, 1.74, 26.91], [3.3, 0.91, 24.86], [3.3, 3.41, 24.85], [2.21, 2.63, 22.75], [4.39, 1.72, 22.8], [3.34, 0.98, 20.55], [3.3, 3.4, 20.44], [1.95, 2.17, 18.21], [4.47, 1.84, 18.34], [3.3, 5.9, 28.86], [3.3, 8.4, 29.02], [2.19, 7.57, 26.86], [4.41, 6.74, 26.91], [3.3, 5.9, 24.86], [3.3, 8.4, 24.85], [2.2, 7.63, 22.85], [4.38, 6.7, 22.77], [3.26, 5.82, 20.46], [3.31, 8.38, 20.71], [2.18, 7.56, 18.53], [4.53, 6.87, 18.71], [5.52, 2.58, 28.86], [5.52, 5.07, 29.02], [4.41, 4.24, 26.86], [6.63, 3.41, 26.91], [5.52, 2.58, 24.86], [5.52, 5.07, 24.85], [4.4, 4.19, 22.76], [6.63, 3.41, 22.8], [5.48, 2.48, 20.82], [5.47, 5.04, 20.77], [4.69, 4.6, 18.2], [6.64, 3.4, 19.01], [5.52, 7.57, 28.86], [5.52, 0.08, 29.02], [4.41, 9.23, 26.86], [6.63, 8.4, 26.91], [5.52, 7.57, 24.86], [5.52, 0.08, 24.85], [4.4, 9.17, 22.83], [6.63, 8.4, 22.84], [5.52, 7.55, 20.8], [5.48, 0.01, 20.83], [4.43, 9.25, 18.62], [6.63, 8.38, 18.79]], "largest_force_eV_per_A": 0.04}, "run_times": ["structure search with the learned potential PET-MAD and D3 (132 atoms): 253 s on 16 vCPUs (AMD EPYC).", "r²SCAN+rVV10 relaxation of a slab in our DFT code, 3 runs (60 to 132 atoms): 36 to 459 s each on 16 vCPUs (AMD EPYC).", "r²SCAN+rVV10 single point of a slab in our DFT code, 3 runs (60 to 132 atoms): 35 to 247 s each on 16 vCPUs (AMD EPYC)."]}